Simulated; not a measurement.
{"formula": "NbAu2Zn", "space_group": "P4/mmm", "property": "Bader charges", "method": {"name": "r²SCAN, with Bader's analysis of the density", "program": "our DFT code", "known_error": "In our tests on over 100 crystals, our DFT code's and VASP's mean charges of an element differed by 0.01 e in the median, and by about 0.3 e at most, in perchlorates, where our DFT code's match a calculation with all the electrons."}, "notes": ["A Bader charge is not an oxidation state: in a salt it's usually smaller, and in an alloy it also counts how the atoms share the space.", "Our own script averages the atoms' charges, and gives any maximum of the density on a bond between two like atoms of a non-metal or metalloid to those atoms.", "Electrons between the atoms, as in an electride, count as an atom's unless the density has a maximum there.", "The values leave out spin–orbit coupling."], "values": {"mean_charges_e": {"Nb": 1.09, "Au": -0.81, "Zn": 0.53}, "mean_basin_volumes_Å3": {"Nb": 14.6, "Au": 19.9, "Zn": 11.6}}, "structure": {"cell": {"a": 2.942, "c": 7.629}, "sites": [["Nb", "1a", 0, 0, 0], ["Au", "2h", 0.5, 0.5, 0.2653], ["Zn", "1b", 0, 0, 0.5]], "relaxed_in": "r²SCAN", "starting_structure": "a calculated one from the Alexandria database"}, "ground_state": {"method": "r²SCAN", "program": "our DFT code", "energy_above_hull_meV_per_atom": 15, "magnetic_order": "none"}, "run_times": {"this_property": ["Our DFT code, r²SCAN single point with Bader charges (4 atoms, 3,072 k-points): 21 s on 4 vCPUs (AMD EPYC)."]}}